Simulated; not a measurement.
{"formula": "Mg3Ga", "space_group": "I4/mmm", "property": "relaxed structure and formation energy", "method": {"name": "r²SCAN", "program": "dft", "known_error": "On alloys and other crystals with few anions or none in our tests, it missed measured formation enthalpies by 0.05 eV per atom and volumes by 1.5% on average. Its competing phases and elements may have used any of our builds. Put on one zero, their energies agreed within 0.13 meV per atom in nine of ten, but about one magnetic run in fifty ended in another state."}, "notes": ["A learned potential took the relaxation's first steps, and DFT finished it. No distortion of lower symmetry was looked for, except any that an order of spins or orbitals brings, so the crystal may be unstable against one.", "The hull is built from a list of measured and predicted phases of these elements, in the same method. Most of those were relaxed by a learned potential and then loosely by DFT, which in a few left the potential's cell as it was.", "The states at the Fermi level are averaged over about 0.1 eV.", "A label such as Mg1 counts that element's sites, in the structure's order.", "The formation energy is relative to hcp Mg and α-Ga."], "values": {"formation_energy_eV_per_atom": -0.062, "energy_above_hull_meV_per_atom": 62, "cohesive_energy_eV_per_atom": 2.05, "band_gap_eV": 0.0, "states_at_fermi_level_per_eV_per_atom": 0.37, "unenhanced_sommerfeld_coefficient_mJ_per_K2_per_mol_of_atoms": 0.87, "density_g_per_cm3": 2.92, "volume_Å3_per_atom": 20.27, "magnetic_order": "none", "dimensions_of_bonding": 3, "is_polar": false, "nearest_neighbours_Å": {"Mg–Ga": 3.05, "Mg–Mg": 3.05}, "neighbours": {"Mg1": "4 Ga at 3.05 Å and 8 Mg at 3.06 Å [cuboctahedron]", "Mg2": "8 Mg (4 at 3.05 and 4 at 3.06 Å) and 4 Ga at 3.06 Å [cuboctahedron]", "Ga": "12 Mg (4 at 3.05 and 8 at 3.06 Å) [cuboctahedron]"}, "lowest_mixture_of_other_formulas": [{"formula": "Mg5Ga2", "space_group": "Ibam", "share_of_atoms": 0.875, "formation_energy_eV_per_atom": -0.142, "structure_is_from": "the Materials Project"}, {"formula": "Mg", "share_of_atoms": 0.125}], "energy_above_that_mixture_meV_per_atom": 62}, "structure": {"cell": {"a": 4.319, "c": 8.694}, "sites": [["Mg", "2a", 0, 0, 0], ["Mg", "4d", 0, 0.5, 0.25], ["Ga", "2b", 0, 0, 0.5]], "relaxed_in": "r²SCAN", "before_relaxation": {"source": "a calculated one from the Alexandria database", "space_group": "Fmmm", "cell": {"a": 6.096, "b": 6.183, "c": 8.822}, "sites": [["Mg", "4a", 0, 0, 0], ["Mg", "8f", 0.25, 0.25, 0.25], ["Ga", "4b", 0, 0, 0.5]]}}, "notes_on_the_results": {"notes": ["The crystal's relaxation began in space group Fmmm with 4 atoms in the primitive cell, and ended within 0.03 Å of the higher symmetry of space group I4/mmm.", "Another structure of this formula, one built by analogy with a form of Mg₃In, in space group R-3m, lies 27 meV per atom below the crystal. That structure has a formation energy of −0.089 eV per atom and 20.0 Å³ per atom, and is listed with 16 atoms in its primitive cell. On its own mesh of k-points, that structure's gap is zero in r²SCAN.", "No lower state came from starting with parallel or opposed spins."]}, "run_times": {"relaxation_and_ground_state": ["The learned potential PET-MAD, first guess at the structure, which DFT may not use (4 atoms): 16 s on 4 vCPUs (Intel Xeon).", "r²SCAN single point, 9 runs: from 4 s (4 atoms, 8×8×8 k-mesh, light settings) to 14 s (8 atoms, 216 k-points, spin-polarised, light settings) on 4 vCPUs, summing to 82 s.", "r²SCAN single point (8 atoms, 256 k-points, spin-polarised, light settings): 7 s on 16 vCPUs (Intel Xeon).", "r²SCAN relaxation (4 atoms, 432 k-points, 8 steps): 20 s on 4 vCPUs (AMD EPYC).", "r²SCAN relaxation (4 atoms, 15×15×15 k-mesh, 7 steps): 10 s on 16 vCPUs (Intel Xeon).", "r²SCAN single point with band energies (4 atoms, 600 k-points, bands at 307 k-points): 21 s on 4 vCPUs (Intel Xeon).", "Together these used 14 vCPU-minutes."]}}